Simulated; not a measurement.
{"formula": "Zr2V6Sb9", "space_group": "P4/nmm", "property": "Mössbauer parameters", "of": {"nucleus": "121Sb"}, "method": {"name": "r²SCAN", "program": "dft", "known_error": "In our tests its isomer shifts missed 16 measured ones by 0.5 mm/s on average, and its quadrupole couplings missed 83 measured ones of various elements, three of them Sb's, by 10% in the median."}, "notes": ["The parameters are for atoms at rest. Velocities are for the γ ray of 37.13 keV. The coupling is eQVzz, for the ground level's tabulated quadrupole moment Q of −543 mb (Stone, IAEA, INDC(NDS)-0833, 2021). A site's number counts its element's sites in the structure's order.", "The hyperfine field rests on the calculated magnetic order, leaves out its orbital and dipolar parts, and isn't given as a value. At Sb in Pd₂MnSb it was 15% too large (Phys. Rev. C 13, OSTI 7362589).", "The isomer shift is against InSb, from the density at the nucleus by a straight line that is fitted to the measured shifts of 16 sites. In our tests that line put InSb itself at +0.47 mm/s, and not at zero. How well it ranks similar crystals hasn't been tested.", "Spin–orbit coupling is left out, which can move the gradients at and beside Sb. In our tests it moved some heavy elements' by next to nothing, and Bi's in Bi₂Se₃ by over half.", "The gradients are those of the magnetic state, whose order, uneven filling of the orbitals or slight distortion can give a site a gradient or an asymmetry that the structure's symmetry forbids.", "Where the asymmetry is near 1, the signs and Vzz's axis say little.", "A range runs over a site's atoms, which the magnetic state makes differ.", "The remaining notes are on the crystal's structure and ground state.", "r²SCAN can give a metal moments that are too large, or that the real one lacks, and can choose the wrong order.", "r²SCAN's large moments on V made several metals' volumes over 5% too large in our tests."], "caution": "The crystal's structure or ground state is in some doubt; see the notes after the results.", "values": {"sites": {"Sb1": {"isomer_shift_mm_per_s": -0.34, "quadrupole_coupling_mm_per_s": 3.98, "Vzz_1e21_V_per_m2": -9.07, "asymmetry": 0.66, "Vzz_axis": "along c", "contact_hyperfine_field_T": null}, "Sb2": {"isomer_shift_mm_per_s": 0.61, "quadrupole_coupling_mm_per_s": {"from": 7.41, "to": 7.75}, "Vzz_1e21_V_per_m2": {"from": -17.7, "to": -16.9}, "asymmetry": {"from": 0.42, "to": 0.54}, "Vzz_axis": "towards a neighbouring V", "contact_hyperfine_field_T": null}, "Sb3": {"isomer_shift_mm_per_s": {"from": -0.34, "to": -0.22}, "quadrupole_coupling_mm_per_s": {"from": -6.77, "to": 7.97}, "Vzz_1e21_V_per_m2": {"from": -18.2, "to": 15.4}, "asymmetry": {"from": 0.71, "to": 0.84}, "contact_hyperfine_field_T": null}}, "mean_isomer_shift_mm_per_s": 0.11}, "structure": {"origin_choice": 2, "cell": {"a": 9.881, "c": 7.237}, "sites": [["Zr", "2c", 0.25, 0.25, 0.088], ["Zr", "2c", 0.25, 0.25, 0.5927], ["V", "4d", 0, 0, 0], ["V", "8i", 0.25, 0.6076, 0.1698], ["Sb", "2b", 0.75, 0.25, 0.5], ["Sb", "8i", 0.25, 0.0001, 0.8236], ["Sb", "8j", 0.0787, 0.0787, 0.3519]], "relaxed_in": "r²SCAN", "starting_structure": "a calculated one from the Materials Project"}, "ground_state": {"method": "r²SCAN", "program": "dft", "energy_above_hull_meV_per_atom": 56, "magnetic_order": "antiferromagnetic"}, "notes_on_the_results": {"notes": ["At Sb1 the calculation gives a contact hyperfine field of zero.", "At Sb2 the calculation gives a contact hyperfine field of size 5.5 to 8.4 T.", "At Sb3 the calculation gives a contact hyperfine field of size 1.8 to 4.1 T.", "By Löwdin's projections, Sb1's valence shell holds 1.72 s and 3.56 p electrons, of which the p orbital along the axis of Vzz holds 1.22 electrons, and the two across it 1.17 each on average; Sb2's valence shell holds 1.62 s and 3.65 p electrons, of which the p orbital along the axis of Vzz holds 1.31 electrons, and the two across it 1.17 each on average; Sb3's valence shell holds 1.67 s and 3.51 p electrons, of which the p orbital along the axis of Vzz holds 1.26 electrons, and the two across it 1.12 each on average. These counts move charge from anions to cations, so they compare only between sites with like neighbours, and to about 0.03 electron. In our tests an imbalance of under 0.2 electron followed the gradient poorly. In a few test crystals an s electron was worth about −19 mm/s of shift, and a p electron +1.", "The remaining notes are on the crystal's structure and ground state.", "A non-collinear magnetic order, of which none was calculated, is likely to be lower.", "In its magnetic order, a distortion strains the crystal by up to 0.6% and shifts atoms by up to 0.06 Å, which is averaged out in the structure that is given."]}, "run_times": {"this_property": ["r²SCAN single point with electric field gradients, 2 runs (34 atoms, spin-polarised): 5.9 min (72 k-points) and 15 min (160 k-points) on 16 vCPUs (AMD EPYC).", "r²SCAN single point (34 atoms, 128 k-points, spin-polarised): 13 min on 16 vCPUs (AMD EPYC).", "Together these used 8.9 vCPU-hours."]}}